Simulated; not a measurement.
{"formula": "CaSnF6", "space_group": "Fm-3m", "property": "point defect", "of": {"defect": "interstitial Sn"}, "method": {"name": "r²SCAN supercell at one k-point, searched from several starting structures in PBEsol, corrected for its size, and set against HSE06's band edges", "program": "VASP 6.6.1, with our DFT code for the band edges and the permittivity, and pydefect 0.10.1 for the correction", "known_error": "This sort of defect wasn't checked systematically, but donors' levels deeper than 0.1 eV were 0.4 eV from measured ones on average, and anion vacancies' 0.6 eV; formation energies were 0.5 eV off for Schottky and Frenkel pairs, nearly all in halides, and a like calculation of neutral oxygen vacancies was 0.8 eV off."}, "notes": ["Each charge's spin was chosen at a k-point that splits degenerate levels, and in PBEsol unless another came close there, so a higher one may be the true one. Only its likeliest places were calculated, so a lower one may have been missed. Only the nearest neighbours are listed, so longer bonds may be left out.", "The remaining notes are on the crystal's structure and ground state.", "The gap of a halide in r²SCAN is typically 25 to 35% too narrow, by our tests."], "caution": "Some of these results are doubtful; see the notes after them.", "structure": {"cell": {"a": 8.427}, "sites": [["Ca", "4a", 0, 0, 0], ["Sn", "4b", 0.5, 0.5, 0.5], ["F", "24e", 0.2664, 0, 0]], "relaxed_in": "r²SCAN", "starting_structure": "a calculated one from the Materials Project"}, "values": {"stable_charges": null, "transition_levels": null, "formation_energy_with_fermi_level_at_valence_band_top_eV": null, "formation_energy_with_fermi_level_in_mid_gap_eV": null}, "ground_state": {"method": "r²SCAN", "program": "our DFT code", "energy_above_hull_meV_per_atom": 0, "magnetic_order": "none"}, "notes_on_the_results": {"notes": ["Charges from +4 to 0 were calculated, in a supercell of 48 atoms whose images lie 10.3 Å apart. There, at one mean-value k-point, away from Γ, VASP relaxed 15 defect structures with PBEsol, and then, with r²SCAN, the best at each charge that the defect held. A relaxation stops, often at its first step in the second functional, once it is predicted to gain under 4 meV more in the first or 8 meV in the second, and that gain is counted. One that runs out of steps may have up to 50 meV left. The size correction (after Kumagai and Oba) uses a static permittivity of 4.4.", "The band edges are HSE06's, by our DFT code, 8.1 eV apart. Aligned by the mean electrostatic potential, HSE06's valence-band top lies 1.12 eV below r²SCAN's, and its conduction-band bottom 0.28 eV above r²SCAN's, whose gap is 6.69 eV with the supercell's settings. These values leave out spin–orbit coupling, which hardly changes the ground state's gap. Unless it is said below, a deep level stays put while those edges move, so its depth changes by that edge's shift.", "The defect's levels aren't settled, since at a charge of +4, +1 and 0 the whole cell rearranged. Started from the same rearrangement, the perfect supercell gains nothing that matters in PBEsol, so the rearrangement is the defect's own, and reaches too far for this cell.", "The study goes on without counting those runs of the defect, so none of the numbers below is settled. That leaves no calculated state at a charge of +4 and 0, though one there may be stable. It may lie far lower, so any formation energy below may be far too high, and any charge beyond those that were calculated is a guess. As the Fermi level rises through the gap, the defect's charge goes from +3 to +2, then +1, then 0. (+3/+2) lies 0.70 eV above the valence-band top and 7.39 eV below the conduction-band bottom. (+2/+1) lies 3.84 eV above the valence-band top and 4.26 eV below the conduction-band bottom: its electron traps itself on a single Sn (one with 6 F neighbours). That comes from the closed shell's own orbital, counted from the band edge, which avoids the self-interaction that spreads such a carrier. This level moves with that edge, so HSE06's shift is no part of its depth. In our tests an electron that spreads this far over its neighbours came out up to 1 eV deeper than in HSE06, where that charge often wasn't stable. (+1/0) isn't settled: at a charge of 0, a state that holds its electron may be missing. It isn't known whether the defect can turn negative.", "At a charge of +2, it has 8 F at 2.43 to 2.87 Å. At a charge of +3, with one unpaired electron and 55% of the atoms' spin on one Sn, it has 7 F at 2.22 to 2.38 Å, and 3 F atoms have moved 0.7 to 0.8 Å towards it. At a charge of +1 the defect has the trapped electron. 48% of its orbital is on one Sn, with 47% in all on six F nearby. The Sn's 6 bonds to F, of 1.95 to 2.05 Å, lengthen by between 0.05 and 0.40 Å. The Sn moves 0.23 Å relative to those neighbours.", "Formation energy, not settled: −0.64 eV with the Fermi level in mid-gap (−9.22 eV at the valence-band top and 3.16 eV or less at the conduction-band bottom), under the conditions of growth that favour the defect most, with a chemical potential, counted from the element at 0 K, of −0.69 eV for Sn, in equilibrium with solid CaSn₂F₆ from the Materials Project. Under the conditions that favour it least, it costs 8.77 eV more. Where the energy is below zero, the defect would form until it had moved the Fermi level.", "At a charge of +1 the defect can capture a hole from the valence-band top, which frees 3.84 eV. Its luminescence isn't settled, since its levels aren't, so these numbers are only for information. The atoms then move, by 8.7 amu^½ Å in mass-weighted distance, and give 2.24 eV to phonons, so the emission peaks at 1.59 eV. Of that relaxation, 0.50 eV is the correction for the cell's size, mostly for the ions' polarisation beyond it. The motion and its forces are only those within the cell. By the forces that set off that motion, the phonons' mean energy is 48 meV, and so the Huang–Rhys factor is 47. That makes the band 0.77 eV wide at half its height in the cold, and 0.90 eV at 300 K. The two states' parabolas cross 0.28 eV up, which is the classical barrier to capture without light. Any error in HSE06's gap passes into these energies.", "At a charge of +4 and 0 at least one starting structure didn't settle, or rearranged the whole cell, and is left out.", "These further numbers aren't settled. States at a charge of +4, +1 and 0 aren't counted, since the whole cell rearranged. If they are counted, then by r²SCAN's own states, at +4, +3, +2, +1 and 0, without the trapped one, (+4/+2) lies 1.27 eV above the valence-band top, the metastable (+1/0) lies 3.32 eV below the conduction-band bottom, (+2/0) lies 3.07 eV below the conduction-band bottom and the uncounted state at a charge of +1 misses being stable by 0.26 eV.", "Another form of this crystal is 2 meV per atom lower, so this one may be unstable to a distortion that this supercell can't hold."]}, "run_times": {"this_property": ["Our DFT code, HSE06 single point (8 atoms, 4×4×4 k-mesh): 12 s on 16 vCPUs (AMD EPYC).", "Our DFT code, r²SCAN single point with band energies (8 atoms, 5×5×5 k-mesh, bands at 4 k-points): 5 s on 4 vCPUs (AMD EPYC).", "Our DFT code, r²SCAN DFPT Γ-point phonons, permittivity and Born charges with their ground state (8 atoms, 4×4×4 k-mesh, further k-points of its own for the field's response): 27 s on 4 vCPUs (AMD EPYC).", "pydefect, finite-size charge corrections, 21 runs: 1 to 5 s each on 4 vCPUs (AMD EPYC), summing to 44 s.", "Its runs, timed or not, include those on the perfect crystal, and any on an element, but not those behind its hull of competing phases."]}}